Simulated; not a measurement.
{"formula": "Rb2Cr2UO10", "space_group": "P-1", "property": "relaxed structure and formation energy", "method": {"name": "r²SCAN", "program": "dft", "known_error": "On compounds of Pa to Cm in our tests, with or without rVV10, it missed over 50 measured formation enthalpies by 0.07 to 0.08 eV per atom and 147 volumes by 2.2% on average. Its competing phases and elements may have used any of our builds. Put on one zero, their energies agreed within 0.13 meV per atom in nine of ten, but about one magnetic run in fifty ended in another state."}, "notes": ["DFT took every step of the relaxation. No distortion of lower symmetry was looked for, except any that an order of spins or orbitals brings, so the crystal may be unstable against one.", "The values with spin–orbit coupling rest on a further run, with no atom moved. All the others leave it out. With Pa to Cm we haven't tested the coupling's effect on the formation energy against measurement, and it can differ much between functionals and between programs.", "The hull is built from a list of measured and predicted phases of these elements, in the same method. Most of those were relaxed by a learned potential and then loosely by DFT, which in a few left the potential's cell as it was.", "In our tests the cohesive energies of 22 transition metals missed by 0.4 eV per atom on average, and a compound carries its elements' errors in proportion.", "In our tests the cohesive energies of Th to Cm missed by up to 1 eV per atom.", "A label such as Rb1 counts that element's sites, in the structure's order.", "Uranium has no stable isotope, so this crystal is radioactive.", "Where empty 5f levels set the gap, that in r²SCAN can be far narrower than a hybrid functional's, and we haven't tested it against measurement.", "With spin–orbit coupling a gap in r²SCAN is usually too narrow, so it needn't be nearer the real one than the gap without."], "caution": "Some of these results are doubtful; see the notes after them.", "structure": {"cell": {"a": 7.835, "b": 10.507, "c": 13.804, "alpha": 100.48, "beta": 102.78, "gamma": 94.77}, "sites": [["Rb", "2i", 0.0406, 0.3012, 0.4365], ["Rb", "2i", 0.0694, 0.4704, 0.8264], ["Rb", "2i", 0.3282, 0.0432, 0.6391], ["Rb", "2i", 0.3914, 0.2653, 1.0212], ["Cr", "2i", 0.1386, 0.9082, 0.3437], ["Cr", "2i", 0.0853, 0.8205, 0.8345], ["Cr", "2i", 0.4159, 0.6629, 0.6703], ["Cr", "2i", 0.3773, 0.6065, 0.148], ["U", "2i", 0.1728, 0.8937, 0.0756], ["U", "2i", 0.3938, 0.6469, 0.4358], ["O", "2i", -0.0075, 0.7748, 0.0731], ["O", "2i", 0.0656, 0.2934, 0.2316], ["O", "2i", 0.0057, 0.9329, 0.9131], ["O", "2i", 0.035, 0.197, 0.6966], ["O", "2i", 0.0965, 0.0318, 0.4178], ["O", "2i", 0.1732, 0.5698, 0.4227], ["O", "2i", 0.2043, 0.9542, 0.246], ["O", "2i", 0.2447, 0.5888, 0.6911], ["O", "2i", 0.2176, 0.5148, 0.0647], ["O", "2i", 0.1817, 0.8868, 0.7619], ["O", "2i", 0.2231, 0.7636, 0.9221], ["O", "2i", 0.3045, 0.8427, 0.409], ["O", "2i", 0.3573, 0.7672, 0.5943], ["O", "2i", 0.3516, 0.0093, 0.0741], ["O", "2i", 0.3455, 0.6049, 0.2645], ["O", "2i", 0.3831, 0.7602, 0.1301], ["O", "2i", 0.3857, 0.2761, 0.55], ["O", "2i", 0.4411, 0.4462, 0.8655], ["O", "2i", 0.4451, 0.2698, 0.2274], ["O", "2i", 0.5054, 0.559, 0.5904]], "relaxed_in": "r²SCAN", "before_relaxation": {"source": "a calculated one from the Materials Project", "space_group": "P-1", "cell": {"a": 8.096, "b": 10.348, "c": 13.736, "alpha": 102.73, "beta": 106.53, "gamma": 94.06}, "sites": [["Rb", "2i", 0.0538, 0.3164, 0.4723], ["Rb", "2i", 0.0571, 0.4957, 0.8313], ["Rb", "2i", 0.3441, 0.0444, 0.6412], ["Rb", "2i", 0.3693, 0.2402, 0.9924], ["Cr", "2i", 0.1139, 0.9026, 0.3439], ["Cr", "2i", 0.1251, 0.8537, 0.8367], ["Cr", "2i", 0.3888, 0.6357, 0.6717], ["Cr", "2i", 0.3941, 0.6139, 0.1551], ["U", "2i", 0.1758, 0.8951, 0.0797], ["U", "2i", 0.3917, 0.6551, 0.4453], ["O", "2i", 0.005, 0.7581, 0.0549], ["O", "2i", 0.0153, 0.2575, 0.2558], ["O", "2i", 0.0285, 0.9522, 0.9149], ["O", "2i", 0.053, 0.2128, 0.7081], ["O", "2i", 0.0586, 0.0311, 0.4112], ["O", "2i", 0.1768, 0.5597, 0.4092], ["O", "2i", 0.1896, 0.9437, 0.2509], ["O", "2i", 0.2114, 0.5519, 0.6698], ["O", "2i", 0.2354, 0.5131, 0.0652], ["O", "2i", 0.242, 0.9448, 0.7933], ["O", "2i", 0.2447, 0.7822, 0.9259], ["O", "2i", 0.2754, 0.8461, 0.4251], ["O", "2i", 0.3419, 0.756, 0.6078], ["O", "2i", 0.3463, 0.0288, 0.1002], ["O", "2i", 0.3698, 0.6205, 0.2745], ["O", "2i", 0.3921, 0.7701, 0.1378], ["O", "2i", 0.3953, 0.2466, 0.518], ["O", "2i", 0.4238, 0.4325, 0.8537], ["O", "2i", 0.4796, 0.3109, 0.2123], ["O", "2i", 0.4804, 0.5408, 0.5881]]}}, "values": {"formation_energy_eV_per_atom": -2.377, "energy_above_hull_meV_per_atom": 0, "cohesive_energy_eV_per_atom": 5.2, "band_gap_eV": 2.58, "gap_is_direct": true, "least_direct_gap_eV": 2.58, "density_g_per_cm3": 4.14, "volume_Å3_per_atom": 18.01, "magnetic_order": "none", "formation_energy_with_spin_orbit_eV_per_atom": -2.385, "band_gap_with_spin_orbit_eV": 2.27, "least_direct_gap_with_spin_orbit_eV": 2.27, "dimensions_of_bonding": 3, "is_polar": false, "nearest_neighbours_Å": {"Cr–O": 1.58, "U–O": 1.78, "Rb–O": 2.77}, "neighbours": {"Rb1": "8 O at 2.87 to 3.13 Å", "Rb2": "10 O at 2.88 to 3.47 Å", "Rb3": "10 O at 2.89 to 3.65 Å [1 more O at 4.14 Å]", "Rb4": "8 O at 2.77 to 3.18 Å", "Cr1, Cr2, Cr3 and Cr4": "4 O at 1.58 to 1.71 Å [CrO₄ tetrahedron, angles 98 to 114°]", "U1 and U2": "7 O (2 at 1.78 to 1.80 and 5 at 2.27 to 2.49 Å, the nearest two 178 to 180° apart) [distorted UO₇ pentagonal bipyramid]", "O1 and O17": "1 U at 1.80 Å and 2 Rb at 2.87 to 3.19 Å", "O2, O4, O8 and O10": "1 Cr at 1.60 Å and 2 Rb at 2.87 to 3.13 Å", "O3 and O20": "1 Cr at 1.71 Å and 2 U at 2.36 to 2.49 Å", "O5, O9 and O18": "1 Cr at 1.60 to 1.61 Å and 3 Rb at 2.87 to 3.24 Å", "O6": "1 U at 1.80 Å and 3 Rb (1 at 2.98, 1 at 3.05 and 1 at 3.47 Å)", "O7": "1 Cr at 1.68 Å, 1 U at 2.27 Å and 1 Rb at 3.65 Å", "O11 and O12": "1 Cr at 1.67 to 1.68 Å, 1 U at 2.29 to 2.43 Å and 2 Rb at 3.00 to 3.43 Å", "O13": "1 Cr at 1.67 Å, 1 U at 2.41 Å and 2 Rb at 2.89 and 3.06 Å", "O14": "1 U at 1.78 Å and 1 Rb at 2.92 Å", "O15": "1 Cr at 1.68 Å, 1 U at 2.27 Å and 1 Rb at 3.19 Å", "O16": "1 Cr at 1.68 Å, 1 U at 2.34 Å and 2 Rb at 3.01 and 3.63 Å", "O19": "1 Cr at 1.58 Å and 1 Rb at 2.77 Å"}, "shortest_distances_of_other_pairs_Å": {"Cr–U": 3.18, "Rb–Cr": 3.61}, "lowest_mixture_of_other_formulas": [{"formula": "RbCrUO6", "space_group": "P2_1/c", "share_of_atoms": 0.6, "formation_energy_eV_per_atom": -2.69, "structure_is_from": "the Materials Project"}, {"formula": "Rb2Cr2O7", "space_group": "C2/c", "share_of_atoms": 0.367, "formation_energy_eV_per_atom": -2.033, "structure_is_from": "the Materials Project"}, {"formula": "O2", "share_of_atoms": 0.033}], "energy_above_that_mixture_meV_per_atom": -17}, "notes_on_the_results": {"notes": ["The crystal's relaxation moved far from the starting structure.", "Through their 4 O, Cr1 and Cr4 each share corners with 2 U. Through their 4 O, Cr2 and Cr3 each share an edge with 1 U, and a corner with 1 U. Through its 7 O, each U shares edges with 1 Cr and 1 U, and corners with 3 Cr. That count leaves out Rb.", "Started from a learned potential's guess instead, DFT ends with 54 of the 60 atoms over 0.15 Å from the places that are given, by up to 1.44 Å for O, in a cell that is strained by up to 6%. That is 28 meV higher for all 60 atoms together, though on another k-mesh.", "The formation energy is relative to bcc Rb, antiferromagnetic bcc Cr, α-U and O₂ molecules.", "Another structure of this formula, one from the Materials Project in space group P-1 too, lies 1 meV per atom above the crystal, which counts as a tie, and has nearly the same volume.", "No moments survive from a start with parallel spins.", "The band gap is direct, at the zone-boundary point k = (0, 0.5, −0.5). The valence bands are as high at Γ, to within 0.01 eV. Here k is in the reciprocal axes of the conventional cell.", "Its band edges weren't searched for again with spin–orbit coupling, so its gap with that may be too wide."]}, "run_times": {"relaxation_and_ground_state": ["The learned potential PET-OMat, first guess at the structure, which DFT may not use (60 atoms): 21 s on 4 vCPUs (Intel Xeon).", "r²SCAN single point, 5 runs (60 atoms): from 12 s (6 k-points) to 69 s (45 k-points) on 16 vCPUs, summing to 3.2 min.", "r²SCAN relaxation, 3 runs (60 atoms): from 79 s (8 k-points, 5 steps) to 14 min (12 k-points, 25 steps) on 16 vCPUs (AMD EPYC), summing to 24 min.", "r²SCAN single point with band energies, 2 runs (60 atoms, 12 k-points): 40 s (bands at 44 k-points) and 65 s (bands at 74 k-points) on 16 vCPUs (AMD EPYC).", "r²SCAN+SOC single point with band energies (60 atoms, 6 k-points, bands at 14 k-points): 62 s on 16 vCPUs (AMD EPYC).", "Together these used 8.0 vCPU-hours."]}}